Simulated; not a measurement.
{"formula": "BaSr2CdO4", "space_group": "Cmcm", "property": "spin–orbit splittings at the band edges", "method": {"name": "r²SCAN with spin–orbit coupling", "program": "dft", "known_error": "In our tests on 11 semiconductors with no atom heavier than tellurium, r²SCAN's split-off energies were typically 5% under the measured ones (in Carrier and Wei, arXiv:cond-mat/0403409), while its gaps are usually too narrow, and its spin splittings have had only one test against measurement (Sakano et al., arXiv:1205.3005)."}, "notes": ["The bands, and so the gap, were made self-consistent with spin–orbit coupling, with no atom moved.", "The crystal has an inversion, which with time reversal keeps every level twofold, so no band's spins are split.", "Coordinates of k are in the reciprocal axes of the conventional cell.", "The remaining notes are on the crystal's structure and ground state.", "The gap in r²SCAN is typically 20 to 30% too narrow, by our tests."], "structure": {"cell": {"a": 3.659, "b": 12.376, "c": 12.606}, "sites": [["Ba", "4c", 0, 0.1165, 0.25], ["Sr", "8f", 0, 0.3712, 0.0405], ["Cd", "4c", 0, 0.851, 0.25], ["O", "4a", 0, 0, 0], ["O", "4c", 0, 0.4507, 0.25], ["O", "8f", 0, 0.2634, 0.6205]], "relaxed_in": "r²SCAN", "starting_structure": "a calculated one from the Alexandria database"}, "values": {"r²SCAN_gap_without_the_coupling_eV": 2.69, "r²SCAN_gap_with_the_coupling_eV": 2.69, "valence_top_at": "zone-boundary point k = (0.5, 0.5, 0)", "conduction_bottom_at": "Γ", "valence_spin_splitting_meV": 0, "valence_spin_splitting_coefficient_α_eV_Å": 0, "conduction_spin_splitting_meV": 0, "conduction_spin_splitting_coefficient_α_eV_Å": 0}, "ground_state": {"method": "r²SCAN", "program": "dft", "energy_above_hull_meV_per_atom": 65, "magnetic_order": "none"}, "notes_on_the_results": {"notes": ["Without the coupling, neither edge is a threefold level that lies clear of the other bands, so no split-off energy is given."]}, "run_times": {"this_property": ["r²SCAN+SOC single point with band energies (16 atoms, 40 k-points, with a search for the band edges over many further k-points): 20 s on 16 vCPUs (Intel Xeon)."]}}